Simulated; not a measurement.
{"formula": "C18H10F4I2OS", "space_group": "P-1", "property": "Bader charges", "method": {"name": "r²SCAN+rVV10, with Bader's analysis of the density", "program": "our DFT code", "known_error": "In our tests on over 100 crystals, our DFT code's and VASP's mean charges of an element differed by 0.01 e in the median, and by about 0.3 e at most, in perchlorates, where our DFT code's match a calculation with all the electrons."}, "notes": ["Sites are numbered by element in the order of the structure's list, and are given only where an element's atoms differ by 0.05 e or more.", "A Bader charge is not an oxidation state: in a salt it's usually smaller, and in an alloy it also counts how the atoms share the space.", "Our own script averages the atoms' charges, and gives any maximum of the density on a bond between two like atoms of a non-metal or metalloid to those atoms.", "The values leave out spin–orbit coupling.", "The remaining notes are on the crystal's structure and ground state.", "In a crystal of molecules, the gap in r²SCAN+rVV10 was typically 35 to 45% narrower than by G₀W₀ in our tests."], "structure": {"cell": {"a": 10.251, "b": 9.964, "c": 10.745, "alpha": 113.77, "beta": 108.34, "gamma": 99.99}, "sites": [["C", "2i", 0.0074, 0.2499, 0.2898], ["C", "2i", 0.0131, 0.1064, 0.2768], ["C", "2i", 0.0764, 0.9752, 0.6835], ["C", "2i", 0.0904, 0.6894, 0.6606], ["C", "2i", 0.1739, 0.9155, 0.6342], ["C", "2i", 0.181, 0.7738, 0.6251], ["C", "2i", 0.2142, 0.4618, 0.9684], ["C", "2i", 0.241, 0.4109, 0.0736], ["C", "2i", 0.2643, 0.911, 0.1061], ["C", "2i", 0.3322, 0.935, 0.2513], ["C", "2i", 0.3284, 0.5778, -0.0116], ["C", "2i", 0.3299, 0.0064, 0.061], ["C", "2i", 0.3751, 0.4777, 0.1977], ["C", "2i", 0.4632, 0.6435, 0.1107], ["C", "2i", 0.4652, 0.056, 0.3526], ["C", "2i", 0.4707, 0.8506, 0.694], ["C", "2i", 0.4634, 0.1266, 0.161], ["C", "2i", 0.4883, 0.5953, 0.218], ["H", "2i", 0.0706, 0.0861, 0.6922], ["H", "2i", 0.0783, 0.3144, 0.2612], ["H", "2i", 0.0873, 0.0577, 0.2355], ["H", "2i", 0.097, 0.5785, 0.6511], ["H", "2i", 0.1599, 0.8175, 0.0274], ["H", "2i", 0.2445, 0.9787, 0.6042], ["H", "2i", 0.2822, 0.8605, 0.2868], ["H", "2i", 0.2771, -0.0126, 0.9477], ["H", "2i", 0.4853, 0.7991, 0.8737], ["H", "2i", 0.4807, 0.9182, 0.5321], ["O", "2i", 0.2755, 0.6925, 0.4117], ["S", "2i", 0.3029, 0.6909, 0.5574], ["I", "2i", 0.006, 0.383, 0.7965], ["I", "2i", 0.3116, 0.3011, 0.5951], ["F", "2i", 0.1359, 0.2975, 0.0589], ["F", "2i", 0.31, 0.6308, 0.8901], ["F", "2i", 0.3925, 0.4284, 0.2981], ["F", "2i", 0.4317, 0.2448, 0.8766]], "relaxed_in": "r²SCAN+rVV10", "starting_structure": "a measured one from the Crystallography Open Database"}, "values": {"mean_charges_e": {"C": 0.08, "H": 0.08, "O": -1.32, "S": 1.33, "I": 0.27, "F": -0.68}, "charges_of_unlike_sites_e": {"C1": -0.04, "C2": -0.06, "C3": -0.03, "C4": -0.02, "C5": -0.02, "C6": -0.21, "C7": -0.16, "C8": 0.62, "C9": -0.04, "C10": -0.04, "C11": 0.6, "C12": -0.02, "C13": 0.65, "C14": 0.61, "C15": -0.02, "C16": -0.22, "C17": -0.01, "C18": -0.16}, "mean_basin_volumes_Å3": {"C": 10.6, "H": 6.6, "O": 17.0, "S": 17.3, "I": 42.7, "F": 15.7}}, "ground_state": {"method": "r²SCAN+rVV10", "program": "our DFT code", "energy_above_hull_meV_per_atom": 320, "magnetic_order": "none"}, "notes_on_the_results": {"notes": ["The remaining notes are on the crystal's structure and ground state.", "Its volume ends 8% smaller than in the measured structure from which it began. The calculation leaves out thermal and zero-point expansion."]}, "run_times": {"this_property": ["Our DFT code, r²SCAN+rVV10 single point with Bader charges (72 atoms, 48 k-points): 88 s on 16 vCPUs (Intel Xeon)."]}}